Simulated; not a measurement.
{"formula": "Y3CoZn", "space_group": "C2/m", "property": "magnetic ground state among collinear orders", "method": {"name": "r²SCAN", "program": "dft", "known_error": "On metals of V to Ni other than oxides and halides in our tests, it told rightly whether a magnet has a net moment or is an antiferromagnet in 82 of 96, made strong magnets' net moments 14% too large on average, and gave moments to 13 of 22 that have no magnetic order. Its competing phases and elements may have used any of our builds. Put on one zero, their energies agreed within 0.13 meV per atom in nine of ten, but about one magnetic run in fifty ended in another state."}, "notes": ["The moments are spins alone, and a site's is that within a sphere whose radius is about 0.4 of its atom's shortest bond.", "A label such as Y1 counts that element's sites, in the structure's order.", "r²SCAN puts the magnetic metals Cr, Fe and Co too low in energy beside many of their compounds, so one that has been made can seem unstable, most of all where that element is among its competing phases.", "Plain r²SCAN's moments in the antiferromagnetic metals that we tested were about right where the measured ones are large, but 1 to 2 μB too high where those are about 2 μB or less. Plain r²SCAN also gives moments, small or large, to many metals that have no magnetic order."], "caution": "Some of these results are doubtful; see the notes after them.", "structure": {"cell": {"a": 9.989, "b": 6.249, "c": 8.652, "beta": 116.34}, "sites": [["Y", "4i", 0.023, 0, 0.2321], ["Y", "4i", 0.2938, 0, 0.6726], ["Y", "4i", 0.3125, 0, 0.1306], ["Co", "4g", 0, 0.318, 0], ["Zn", "4h", 0, 0.2969, 0.5]], "relaxed_in": "r²SCAN", "starting_structure": "a calculated one from the Alexandria database"}, "values": {"magnetic_order": "antiferromagnetic", "kind_of_order_is_decided_in_this_method": true, "net_moment_μB_per_formula_unit": 0.0, "site_moments_μB": {"Y1": [0.06, -0.06], "Y2": [0.06, -0.06], "Y3": [0.08, -0.08], "Co": [1.14, -1.14]}, "list_of_orders": [{"order": "the ground state's order (spins opposed in none of the Co–Co pairs at 2.25 Å, none at 4.01 Å, none at 5.13 Å and all at 7.87 Å)", "energy_meV_per_magnetic_atom": -1.2}, {"order": "parallel spins on Co", "energy_meV_per_magnetic_atom": 0}, {"order": "spins opposed in none of the Co–Co pairs at 2.25 Å, none at 4.01 Å, all at 5.13 Å and all at 7.87 Å", "energy_meV_per_magnetic_atom": 7.7}, {"order": "spins opposed in none of the Co–Co pairs at 2.25 Å, none at 4.01 Å, all at 5.13 Å and half at 7.87 Å", "energy_meV_per_magnetic_atom": 12.9}, {"order": "spins opposed in all of the Co–Co pairs at 2.25 Å, none at 4.01 Å, half at 5.13 Å and half at 7.87 Å (0.5 μB on Co)", "energy_meV_per_magnetic_atom": 62}]}, "ground_state": {"method": "r²SCAN", "program": "dft", "energy_above_hull_meV_per_atom": 89}, "notes_on_the_results": {"notes": ["By their coarse meshes of k-points, the list's energies can be several meV off.", "Spins are parallel out to 7.35 Å, and opposed in all of the Co–Co pairs at 7.89 Å and in all at 8.44 Å. The spins form alternating (001) layers, 7.8 Å apart.", "This is the lowest state found from 12 collinear starts. The list's distances and energies, per Co, are from rougher runs with fewer k-points, on the structure relaxed from parallel spins. With the two compared states relaxed and with the full k-points, this state lies 5.4 meV per Co below the state whose large Co spins are parallel. The list leaves out further states, from +13.5 up."]}}